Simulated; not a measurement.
{"formula": "C18H18SiSn", "space_group": "P-1", "property": "relaxed structure and formation energy", "method": {"name": "r²SCAN+rVV10", "program": "dft", "known_error": "On molecular and organic crystals with hydrogen in our tests, none with a Hubbard U, it put 14 formation energies 0.1 eV per atom below their measured enthalpies, and made volumes 5% too small, on average. Its competing phases and elements may have used any of our builds. Put on one zero, their energies agreed within 0.13 meV per atom in nine of ten, but about one magnetic run in fifty ended in another state."}, "notes": ["The values with spin–orbit coupling rest on a further run, with no atom moved. All the others leave it out.", "The hull is built from a list of measured and predicted phases of these elements, in the same method. Most of those were relaxed by a learned potential and then loosely by DFT, which in a few left the potential's cell as it was.", "The formation energy leaves out zero-point energy, which matters with so much hydrogen.", "The cohesive energy is relative to free atoms, and not to free molecules.", "An organic compound can lie far above the hull and still keep, since its bonds change only over high barriers.", "The groups are judged by their atoms' distances, and leave out bonds to metals.", "A label such as C1 counts that element's sites, in the structure's order.", "Our list of phases has no other structure of this formula, so none was compared.", "In a crystal of molecules, the gap in r²SCAN+rVV10 was typically 35 to 45% narrower than by G₀W₀ in our tests."], "structure": {"cell": {"a": 9.543, "b": 9.631, "c": 10.403, "alpha": 72.58, "beta": 64.66, "gamma": 73.9}, "sites": [["Sn", "2i", 0.1566, 0.2065, 0.0727], ["Si", "2i", 0.2839, 0.3877, 0.1087], ["C", "2i", 0.0931, 0.7192, 0.8345], ["C", "2i", 0.0927, 0.2208, 0.802], ["C", "2i", 0.126, 0.2123, 0.6602], ["C", "2i", 0.1528, 0.5863, 0.7859], ["C", "2i", 0.181, 0.9803, 0.3465], ["C", "2i", 0.1994, 0.8039, 0.8187], ["C", "2i", 0.213, 0.9927, 0.1995], ["C", "2i", 0.2122, 0.1829, 0.8566], ["C", "2i", 0.212, 0.8443, 0.4342], ["C", "2i", 0.2759, 0.7182, 0.3754], ["C", "2i", 0.2785, 0.8654, 0.1416], ["C", "2i", 0.2801, 0.1666, 0.5712], ["C", "2i", 0.3095, 0.729, 0.2292], ["C", "2i", 0.3145, 0.5389, 0.7224], ["C", "2i", 0.3608, 0.7563, 0.7562], ["C", "2i", 0.3663, 0.1353, 0.7663], ["C", "2i", 0.4, 0.1282, 0.6242], ["C", "2i", 0.4185, 0.6243, 0.7076], ["H", "2i", 0.0281, 0.7423, 0.1301], ["H", "2i", 0.0315, 0.2414, 0.6201], ["H", "2i", 0.0736, 0.5178, 0.7964], ["H", "2i", 0.1294, 0.0773, 0.3948], ["H", "2i", 0.1573, 0.9087, 0.8535], ["H", "2i", 0.1867, 0.8366, 0.548], ["H", "2i", 0.2327, 0.5444, 0.0478], ["H", "2i", 0.2324, 0.3709, 0.2691], ["H", "2i", 0.2996, 0.6123, 0.4441], ["H", "2i", 0.305, 0.8712, 0.0278], ["H", "2i", 0.3068, 0.1608, 0.4603], ["H", "2i", 0.3606, 0.6312, 0.1829], ["H", "2i", 0.3585, 0.4355, 0.685], ["H", "2i", 0.4414, 0.8235, 0.7447], ["H", "2i", 0.4582, 0.3524, 0.0485], ["H", "2i", 0.4622, 0.106, 0.8049], ["H", "2i", 0.4556, 0.4107, 0.3429], ["H", "2i", 0.4796, 0.9061, 0.4456]], "relaxed_in": "r²SCAN+rVV10", "before_relaxation": {"source": "a measured one from the Crystallography Open Database", "space_group": "P-1", "cell": {"a": 9.775, "b": 9.801, "c": 10.409, "alpha": 73.35, "beta": 65.39, "gamma": 73.18}, "sites": [["Sn", "2i", 0.1528, 0.206, 0.0778], ["Si", "2i", 0.2789, 0.3804, 0.1131], ["C", "2i", 0.0906, 0.7195, 0.8329], ["C", "2i", 0.0963, 0.219, 0.8042], ["C", "2i", 0.1324, 0.2101, 0.662], ["C", "2i", 0.1521, 0.5881, 0.7842], ["C", "2i", 0.1803, 0.9797, 0.3459], ["C", "2i", 0.1923, 0.8029, 0.8181], ["C", "2i", 0.2092, 0.9951, 0.1999], ["C", "2i", 0.2113, 0.1844, 0.8613], ["C", "2i", 0.2114, 0.8449, 0.4293], ["C", "2i", 0.2724, 0.7222, 0.3678], ["C", "2i", 0.2721, 0.8706, 0.1392], ["C", "2i", 0.2833, 0.1674, 0.5761], ["C", "2i", 0.3036, 0.7353, 0.2222], ["C", "2i", 0.3094, 0.5415, 0.7224], ["C", "2i", 0.3495, 0.7561, 0.7574], ["C", "2i", 0.3635, 0.1408, 0.7726], ["C", "2i", 0.3979, 0.1329, 0.6315], ["C", "2i", 0.4078, 0.6257, 0.7093], ["H", "2i", 0.0075, 0.7511, 0.1372], ["H", "2i", 0.0534, 0.2333, 0.6243], ["H", "2i", 0.085, 0.5295, 0.7936], ["H", "2i", 0.1384, 0.0632, 0.3889], ["H", "2i", 0.1533, 0.8929, 0.8501], ["H", "2i", 0.191, 0.8366, 0.5285], ["H", "2i", 0.227, 0.523, 0.067], ["H", "2i", 0.243, 0.366, 0.257], ["H", "2i", 0.2928, 0.6295, 0.4248], ["H", "2i", 0.2936, 0.8785, 0.0398], ["H", "2i", 0.3082, 0.1619, 0.479], ["H", "2i", 0.3465, 0.6516, 0.1794], ["H", "2i", 0.3493, 0.4521, 0.6893], ["H", "2i", 0.4174, 0.8135, 0.7488], ["H", "2i", 0.43, 0.337, 0.063], ["H", "2i", 0.4434, 0.1166, 0.8094], ["H", "2i", 0.4844, 0.406, 0.3328], ["H", "2i", 0.4986, 0.8966, 0.428]]}}, "values": {"formation_energy_eV_per_atom": 0.057, "energy_above_hull_meV_per_atom": 226, "cohesive_energy_eV_per_atom": 4.92, "band_gap_eV": 4.25, "gap_is_direct": false, "least_direct_gap_eV": 4.29, "density_g_per_cm3": 1.56, "volume_Å3_per_atom": 10.69, "magnetic_order": "none", "formation_energy_with_spin_orbit_eV_per_atom": 0.057, "band_gap_with_spin_orbit_eV": 4.25, "least_direct_gap_with_spin_orbit_eV": 4.28, "covalent_groups_of_non_metals_per_formula_unit": {"SiH3": 1, "C6H5": 3}, "dimensions_of_bonding": 0, "is_polar": false, "nearest_neighbours_Å": {"C–H": 1.08, "C–C": 1.39, "Si–H": 1.48, "Sn–C": 2.15}, "neighbours": {"Sn": "3 C at 2.15 Å and 1 Si at 2.57 Å [SnC₃Si tetrahedron, angles 106 to 119°]", "Si": "3 H (2 at 1.48 and 1 at 1.49 Å) and 1 Sn at 2.57 Å [SiH₃, with angles of 107, 108 and 109°]", "C1, C7 and C8": "2 C at 1.40 Å (119° apart) and 1 Sn at 2.15 Å", "C2, C3, C4, C5, C6, C9, C10, C11, C12, C13, C14, C15, C16, C17 and C18": "1 H at 1.08 to 1.09 Å and 2 C at 1.39 to 1.40 Å (C–C–C 120 to 121°)", "H1, H2, H3, H4, H5, H6, H9, H10, H11, H12, H13, H14, H16, H17 and H18": "1 C at 1.08 to 1.09 Å", "H7, H8 and H15": "1 Si at 1.48 to 1.49 Å"}, "lowest_mixture_of_other_formulas": [{"formula": "CH4", "space_group": "I-43m", "share_of_atoms": 0.592, "formation_energy_eV_per_atom": -0.258, "structure_is_from": "the Materials Project"}, {"formula": "C", "share_of_atoms": 0.329}, {"formula": "SiC", "space_group": "P6_3mc", "share_of_atoms": 0.053, "formation_energy_eV_per_atom": -0.324, "structure_is_from": "the Materials Project"}, {"formula": "Sn", "share_of_atoms": 0.026}], "energy_above_that_mixture_meV_per_atom": 226}, "measured": ["Measured at 123 K: a = 9.775 Å, b = 9.801 Å, c = 10.409 Å, α = 73.35°, β = 65.39° and γ = 73.18° (Inorganic Chemistry, 2009; COD 4302584). The relaxed volume is 4.7% smaller. In the measured cell, the relaxed fractional coordinates put every atom but H within 0.11 Å of its measured place, and every H within 0.32 Å. A measured place of H is often rough, above all where it was found with X-rays, which hardly see H and put it too near the atom that it is bonded to."], "notes_on_the_results": {"notes": ["DFT reaches this structure both by itself and after a learned potential has taken the relaxation's first steps. No distortion of lower symmetry was looked for, except any that an order of spins or orbitals brings, so the crystal may be unstable against one.", "The strongest bonds, judged by their lengths, form separate SnSiC₁₈H₁₈ groups, and the shortest contact between those is H–H at 2.27 Å. Between atoms other than H it is C–C at 3.49 Å.", "The formation energy is relative to grey Sn, diamond Si, graphite and H₂ molecules.", "No moments survive from a start with parallel spins.", "The band gap is indirect, from a point near k = (0.2, 0.45, 0.08) to Γ. The least direct gap lies at Γ. Here k is in the reciprocal axes of the conventional cell."]}, "run_times": {"relaxation_and_ground_state": ["The learned potential PET-MAD, first guess at the structure, which DFT may not use (76 atoms): 64 s on 4 vCPUs (AMD EPYC).", "r²SCAN+rVV10 single point, 3 runs (76 atoms): from 10 s (8 k-points) to 30 s (12 k-points, spin-polarised) on 16 vCPUs (Intel Xeon), summing to 68 s.", "r²SCAN+rVV10 relaxation, 4 runs (76 atoms): from 19 s (8 k-points, 9 steps) to 84 s (12 k-points, 10 steps) on 16 vCPUs, summing to 2.8 min.", "r²SCAN+rVV10 single point with band energies, 3 runs (76 atoms, 12 k-points): from 10 s (bands at 15 k-points) to 55 s (bands at 69 k-points) on 16 vCPUs, summing to 81 s.", "r²SCAN+rVV10+SOC single point with band energies (76 atoms, 8 k-points, bands at 15 k-points): 37 s on 16 vCPUs (Intel Xeon).", "Together these used 98 vCPU-minutes."]}}